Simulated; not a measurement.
{"formula": "Sc5BSe4", "space_group": "I4/m", "property": "orbital make-up of the electronic states", "method": {"name": "r²SCAN, with Löwdin's projections of the states", "program": "our DFT code", "known_error": "In our tests on 61 crystals, our DFT code and VASP agreed within 0.05 eV on a centre and 1 point on a share nine times in ten, but another choice of orbitals often changes a share by 10 to 60% of itself, and typically moves a centre by 0.1 eV, or by 0.3 for an early metal's d and 0.7 for a metal's p."}, "notes": ["Our DFT code projects the states on free atoms' orbitals, made orthogonal by Löwdin's method, and our own script averages over energy, so counts and shares are approximate.", "A shell's centre is the mean energy of the middle 80% of its filled states, over all its element's atoms, and its marks are the means around their 10% and 90% points. Its count includes its share of the bonds, so a formally empty shell has one too.", "Energies are from the Fermi level, and states are counted down to −17 eV. A shell may have gaps between its marks, so its centre is a mean and needn't be a level. Weight in a distant band can pull a mark far out, and the centre too.", "Densities of states are of both spins, and are converged to about 5%, except beside narrow peaks and in dips. Those at the Fermi level are averaged over about 0.1 eV, so beside a steep edge they take in its tail.", "The rest of the states lies in shells that aren't named, such as most elements' outer s, or in no orbital, as between the atoms. Most metals' empty p shells aren't projected on, so their neighbours' counts and shares take in part of that weight.", "The d shell of Sc is wide enough to take in part of the neighbours' states, so its weight in the filled states and at the Fermi level can be too high.", "These states are calculated without spin–orbit coupling, which would split Se 4p."], "values": {"filled_shells": {"Sc 3d": {"electrons_per_atom": 1.8, "centre_eV": -3.1, "lower_mark_eV": null, "upper_mark_eV": -0.4}, "B 2p": {"electrons_per_atom": 2.8, "centre_eV": -1.67, "lower_mark_eV": -3.2, "upper_mark_eV": -1.4}, "Se 4p": {"electrons_per_atom": 4.8, "centre_eV": -4.84, "lower_mark_eV": -6.3, "upper_mark_eV": -3.6}}, "states_at_the_fermi_level_per_eV_per_atom": 0.38, "mean_states_per_eV_per_atom_in_ranges_from_the_fermi_level": {"−1.5 to 0 eV": 0.21, "−0.3 to 0 eV": 0.31, "0 to 0.3 eV": 0.52, "0 to 1.5 eV": 0.75}, "shares_at_the_fermi_level_percent": {"Sc 3d": 88, "Se 4p": 5, "B 2p": 2, "the rest": 5}, "states_at_the_fermi_level_per_eV_per_atom_of_its_element": {"Sc 3d": 0.66, "B 2p": 0.08, "Se 4p": 0.044}}, "structure": {"cell": {"a": 8.534, "c": 5.348}, "sites": [["Sc", "2a", 0, 0, 0], ["Sc", "8h", 0.2375, 0.4103, 0], ["B", "2b", 0, 0, 0.5], ["Se", "8h", 0.0937, 0.696, 0]], "relaxed_in": "r²SCAN", "starting_structure": "a calculated one from the Alexandria database"}, "ground_state": {"method": "r²SCAN", "program": "our DFT code", "energy_above_hull_meV_per_atom": 26, "magnetic_order": "none"}, "notes_on_the_results": {"notes": ["Part of Sc 3d lies far down, among the s bands, which pull its lower mark down to −8.1 eV, so that isn't given as a value.", "Within 1.5 eV of the Fermi level the density of states, per eV and atom and averaged over about 0.1 eV, is highest (1.39) at the upper end of that range. Within 1.5 eV of the Fermi level it is lowest (0.034) at −1.10 eV."]}, "run_times": {"this_property": ["Our DFT code, r²SCAN single point with density of states (10 atoms, 8×8×8 k-mesh, 15×15×15 k-mesh for the density of states): 28 s on 16 vCPUs (AMD EPYC)."]}}